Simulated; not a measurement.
{"formula": "LaMg2Sn", "space_group": "P4/mmm", "property": "Mössbauer parameters", "of": {"nucleus": "119Sn"}, "method": {"name": "r²SCAN", "program": "dft", "known_error": "In our tests its isomer shifts missed 27 measured ones by 0.12 mm/s on average, and its splittings were typically a quarter off, and too large for tin(II)."}, "notes": ["The parameters are for atoms at rest. Velocities are for the γ ray of 23.87 keV. The splitting has the sign of eQVzz, for the excited level's tabulated quadrupole moment Q of −132 mb (Stone, IAEA, INDC(NDS)-0833, 2021).", "The isomer shift is against CaSnO₃ or SnO₂, from the density at the nucleus by a straight line that is fitted to the measured shifts of 27 sites. How well it ranks similar crystals hasn't been tested.", "Spin–orbit coupling is left out, which can move the gradients at and beside Sn. In our tests it moved some heavy elements' by next to nothing, and Bi's in Bi₂Se₃ by over half."], "structure": {"cell": {"a": 4.673, "c": 4.92}, "sites": [["La", "1a", 0, 0, 0], ["Mg", "2e", 0, 0.5, 0.5], ["Sn", "1c", 0.5, 0.5, 0]], "relaxed_in": "r²SCAN", "starting_structure": "a calculated one from the Alexandria database"}, "values": {"sites": {"Sn": {"isomer_shift_mm_per_s": 1.98, "quadrupole_splitting_mm_per_s": -1.6, "Vzz_1e21_V_per_m2": 19.3, "asymmetry": 0, "Vzz_axis": "along c"}}}, "ground_state": {"method": "r²SCAN", "program": "dft", "energy_above_hull_meV_per_atom": 91, "magnetic_order": "none"}, "notes_on_the_results": {"notes": ["By Löwdin's projections, Sn's valence shell holds 1.53 s and 3.47 p electrons, of which the p orbital along the axis of Vzz holds 1.12 electrons, and the two across it 1.17 each on average. These counts move charge from anions to cations, so they compare only between sites with like neighbours, and to about 0.03 electron. In our tests an imbalance of under 0.2 electron followed the gradient poorly. In a few test crystals an s electron was worth about +3.6 mm/s of shift, and a p electron −0.4."]}, "run_times": {"this_property": ["r²SCAN single point with electric field gradients (4 atoms, 9,248 k-points): 16 s on 16 vCPUs (AMD EPYC).", "r²SCAN single point with electric field gradients (4 atoms, 3,564 k-points): 22 s on 4 vCPUs (AMD EPYC).", "r²SCAN single point (4 atoms, 2,016 k-points): 21 s on 4 vCPUs (AMD EPYC).", "Together these used 7.1 vCPU-minutes."]}}